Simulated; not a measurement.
{"material": "amorphous Si₅₂B₃₄Mg₁₄ oxide", "family": "silicate glasses and oxynitrides", "design": {"base": "Si", "second": "B", "second_percent": 34, "third": "Mg", "third_percent": 14, "fourth": null, "fourth_percent": 0, "nitrogen": 0}, "nominal_atomic_percent": {"B": 12.64, "Mg": 5.2, "O": 62.83, "Si": 19.33}, "method": "One cell of this glass, which learned potentials quenched from the melt and DFT then relaxed. One cell's values scatter about the glass's. Springs kept the hot anions from pairing. So fast a quench leaves more disorder than a real glass has, and the composition may really crystallise or unmix. VASP then calculated the cells in r²SCAN+rVV10 at one k-point, without spin. A cell counts as relaxed if no force is over 0.15 eV/Å. A learned potential proposes how the ions follow a strain or a field, and directions in which it slides are pinned. That can leave one cell's modulus a fifth too high. The moduli are Voigt's averages, an upper bound. Neighbours are counted within 1.32 times the cation's usual distance to its three nearest anions, and their means are over the cations. The mean bond length averages each kind of bond's median. The formation energy is from the elements' crystals and molecules, whose runs had their own cutoff and k-meshes, with no correction. The electrons' responses are plain r²SCAN's. The spectrum is of independent electrons on a finer mesh, with the empty bands raised by HSE06's shift. Tauc's line is fitted where α is 30,000 to 200,000 per cm, and no gap is given where it ends well below the cells' lowest transitions. The index is at 633 nm, from ε∞ in a finite field, with that spectrum's dispersion.", "check_against_measurements": {"summary": "Against measurements on dense films and bulk glasses of oxides and oxynitrides, this method's mean error, and its root-mean-square error in a change, were: density 1% low and 5% (45 cases); Young's modulus 18% low and 21% (29 cases); index 1% high and 3% (34 cases); dielectric constant κ 3% low and 37% (76 cases); Tauc gap 13% low and 23% (31 cases, and 1 with no value). Over amorphous materials of all sorts, they were 1% high and 2% for 50 bond lengths, and 1% high and 13% for 53 coordination numbers. No formation energy or thermal conductivity was compared.", "properties": {"density": {"bar": "met", "least_change_taken_as_resolved": "12%"}, "Young's modulus": {"bar": "missed, with an error in a change of 21% (23% among films), against a bar of 11% and 64% for predicting no change", "least_change_taken_as_resolved": "26%"}, "refractive index": {"bar": "missed, with an error in a change of 4.1% among films, against a bar of 3.5% and 19% for predicting no change", "least_change_taken_as_resolved": "7%"}, "dielectric constant κ": {"bar": "missed, with an error in a change of 37% (45% among films), against a bar of 15% and 90% for predicting no change", "least_change_taken_as_resolved": "57%"}, "Tauc gap": {"bar": "missed, with an error in a change of 23%, against a bar of 9% and 39% for predicting no change", "least_change_taken_as_resolved": "26%"}, "mean bond length": {"bar": "missed, with an error in a change of 2.7% among films, against a bar of 2% and 22% for predicting no change", "least_change_taken_as_resolved": "4%"}, "mean coordination number": {"bar": "missed, with an error in a change of 13% (15% among films), against a bar of 10% and 69% for predicting no change", "least_change_taken_as_resolved": "17%"}}}, "atoms_in_the_cell": {"B": 12, "Mg": 6, "O": 62, "Si": 19}, "density_g_per_cm3": 2.172, "youngs_modulus_gpa": 46.921, "mean_coordination": 3.811, "mean_bond_length_angstrom": 1.634, "formation_energy_ev_per_atom": -2.804, "bulk_modulus_gpa": 30.999, "shear_modulus_gpa": 18.802, "failures": [], "structure_from_the_learned_potential": {"cubic_cell_side_angstrom": 11.161, "positions_angstrom": {"B": [[8.799, 11.047, 8.008], [1.756, 10.128, 6.68], [10.407, 10.169, 6.282], [5.159, 5.905, 7.161], [5.711, 5.299, 9.449], [8.093, 7.088, 7.813], [9.923, 8.902, 1.781], [2.285, 5.356, 4.657], [5.227, 1.602, 4.969], [0.751, 1.214, 9.423], [10.787, 1.034, 2.439], [3.648, 8.014, 0.362]], "Mg": [[4.384, 10.164, 9.426], [5.76, 0.515, 7.939], [3.179, 7.942, 3.382], [3.723, 10.693, 4.311], [6.389, 1.23, 2.373], [7.6, 9.971, 1.074]], "O": [[6.627, 4.758, 10.302], [7.628, 0.108, 4.27], [4.126, 8.262, 1.66], [8.683, 0.23, 9.306], [9.228, 7.654, 1.635], [8.037, 7.399, 4.001], [0.371, 0.143, 10.165], [5.188, 7.183, 6.682], [7.236, 8.092, 8.173], [0.604, 2.498, 9.86], [3.907, 0.799, 8.491], [10.294, 1.814, 1.469], [9.519, 9.97, 5.259], [7.674, 0.701, 0.63], [10.07, 9.536, 0.432], [6.146, 11.013, 9.779], [7.449, 5.63, 2.164], [2.423, 6.379, 3.867], [2.943, 2.621, 6.765], [1.295, 1.014, 8.164], [6.056, 5.509, 8.141], [9.438, 4.029, 2.62], [10.225, 6.481, 5.043], [2.19, 4.589, 10.304], [4.258, 4.992, 6.722], [8.053, 6.648, 6.52], [10.912, 5.054, 9.605], [2.145, 9.238, 7.628], [0.8, 0.382, 2.28], [5.805, 10.523, 1.835], [8.032, 4.856, 4.599], [5.17, 2.843, 5.505], [8.982, 6.578, 8.709], [1.518, 9.655, 0.684], [8.904, 9.859, 2.526], [0.146, 4.055, 0.768], [9.961, 10.496, 7.539], [5.15, 9.691, 7.707], [3.057, 4.186, 4.572], [4.817, 9.07, 3.877], [2.657, 11.139, 6.249], [1.405, 5.336, 5.737], [6.783, 9.221, 5.824], [2.841, 6.887, 0.304], [6.718, 8.213, 1.888], [5.699, 0.588, 5.887], [7.733, 0.163, 7.129], [4.793, 1.141, 3.798], [8.764, 3.496, 0.123], [0.361, 7.351, 7.205], [2.321, 6.844, 8.854], [0.496, 8.684, 9.571], [6.982, 2.998, 2.843], [0.569, 10.064, 6.019], [10.408, 4.95, 7.079], [8.659, 3.969, 8.719], [11.09, 8.958, 2.594], [4.482, 5.648, 9.88], [7.018, 2.253, 9.683], [2.336, 9.724, 3.325], [10.076, 0.824, 3.615], [3.998, 8.732, 10.492]], "Si": [[1.309, 7.994, 8.353], [2.749, 1.186, 7.467], [9.139, 10.712, 3.864], [3.822, 3.683, 5.881], [0.077, 6.055, 6.229], [7.041, 10.785, 5.706], [5.375, 9.083, 2.369], [0.293, 9.787, 10.754], [7.774, 3.651, 10.029], [7.382, 0.755, 10.23], [6.036, 8.519, 7.124], [0.692, 4.019, 10.413], [9.923, 3.371, 1.254], [2.935, 6.01, 10.113], [1.165, 9.953, 2.266], [8.606, 6.305, 5.051], [9.738, 5.144, 8.519], [7.872, 4.282, 3.056], [7.894, 7.164, 2.405]]}}, "structure_relaxed_by_dft": {"cubic_cell_side_angstrom": 11.125, "positions_angstrom": {"B": [[8.849, 10.966, 8.019], [1.791, 10.109, 6.658], [10.422, 10.119, 6.253], [5.095, 5.924, 7.111], [5.671, 5.258, 9.377], [8.028, 7.08, 7.8], [9.87, 8.851, 1.818], [2.24, 5.323, 4.565], [5.243, 1.628, 4.993], [0.769, 1.172, 9.433], [10.786, 1.03, 2.429], [3.566, 8.012, 0.316]], "Mg": [[4.422, 10.182, 9.436], [5.835, 0.616, 8.005], [3.184, 7.892, 3.344], [3.736, 10.631, 4.319], [6.391, 1.193, 2.395], [7.592, 9.91, 1.016]], "O": [[6.576, 4.666, 10.213], [7.625, 0.127, 4.288], [4.081, 8.27, 1.602], [8.747, 0.181, 9.325], [9.205, 7.581, 1.673], [7.875, 7.386, 3.973], [0.387, 0.11, 10.182], [5.123, 7.225, 6.689], [7.183, 8.09, 8.181], [0.578, 2.463, 9.833], [3.971, 0.856, 8.537], [10.314, 1.824, 1.458], [9.517, 9.915, 5.247], [7.721, 0.708, 0.672], [10.017, 9.478, 0.458], [6.216, 10.907, 9.816], [7.386, 5.582, 2.14], [2.471, 6.268, 3.697], [2.949, 2.63, 6.811], [1.36, 0.954, 8.196], [5.999, 5.47, 8.063], [9.387, 4.009, 2.6], [10.12, 6.572, 4.988], [2.194, 4.537, 10.239], [4.178, 5.047, 6.626], [7.97, 6.665, 6.498], [10.895, 5.012, 9.49], [2.139, 9.194, 7.597], [0.842, 0.38, 2.283], [5.803, 10.49, 1.803], [7.992, 4.852, 4.588], [5.125, 2.893, 5.459], [8.912, 6.533, 8.683], [1.502, 9.56, 0.732], [8.828, 9.789, 2.536], [0.116, 4.092, 0.727], [9.997, 10.406, 7.531], [5.142, 9.743, 7.7], [2.913, 4.089, 4.571], [4.826, 9.007, 3.835], [2.732, 11.109, 6.269], [1.366, 5.465, 5.644], [6.751, 9.23, 5.821], [2.786, 6.862, 0.274], [6.676, 8.161, 1.789], [5.774, 0.705, 5.961], [7.781, 0.148, 7.159], [4.825, 1.087, 3.843], [8.727, 3.447, 0.089], [0.292, 7.379, 7.18], [2.281, 6.78, 8.781], [0.493, 8.629, 9.563], [6.942, 2.964, 2.866], [0.62, 10.093, 5.968], [10.323, 4.981, 6.971], [8.634, 3.921, 8.637], [11.028, 8.948, 2.65], [4.468, 5.655, 9.832], [7.032, 2.169, 9.586], [2.329, 9.664, 3.372], [10.051, 0.795, 3.581], [3.874, 8.733, 10.395]], "Si": [[1.29, 7.966, 8.321], [2.804, 1.181, 7.497], [9.11, 10.657, 3.859], [3.764, 3.685, 5.863], [0.021, 6.122, 6.156], [7.051, 10.793, 5.738], [5.356, 9.047, 2.314], [0.29, 9.716, 10.755], [7.752, 3.593, 9.947], [7.446, 0.715, 10.233], [5.996, 8.546, 7.124], [0.685, 3.995, 10.347], [9.888, 3.36, 1.231], [2.911, 5.976, 10.053], [1.165, 9.907, 2.306], [8.508, 6.329, 5.025], [9.694, 5.119, 8.438], [7.826, 4.256, 3.054], [7.824, 7.119, 2.373]]}}, "run_times": ["melt and quench on the learned potential PET-MAD-S 1.6 (with VASP's single points, to correct its pressure), 6 runs (97 to 102 atoms): 6,387 to 7,023 s each on 4 vCPUs (AMD EPYC).", "r²SCAN+rVV10 relaxation in VASP, 6 runs (97 to 102 atoms): 212 to 737 s each on 16 vCPUs (AMD EPYC, Intel Xeon).", "r²SCAN response to a field in VASP, 4 runs (97 to 102 atoms): 630 to 1,259 s each on 16 vCPUs (AMD EPYC, Intel Xeon).", "r²SCAN+rVV10 force constants in VASP, 4 runs (97 to 102 atoms): 405 to 992 s each on 16 vCPUs (AMD EPYC).", "r²SCAN+rVV10 elastic constants in VASP, 6 runs (97 to 102 atoms): 483 to 1,177 s each on 16 vCPUs (AMD EPYC, Intel Xeon).", "HSE06 levels in VASP, 4 runs (97 to 102 atoms): 94 to 163 s each on 16 vCPUs (AMD EPYC, Intel Xeon).", "r²SCAN optical spectrum in VASP, 4 runs (97 to 102 atoms): 259 to 690 s each on 16 vCPUs (AMD EPYC, Intel Xeon).", "r²SCAN response to a field in VASP (again, by damped steps, as the Born charges had missed their sum rule), 2 runs (97 to 102 atoms): 1,918 to 2,398 s each on 16 vCPUs (AMD EPYC)."]}